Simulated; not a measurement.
{"formula": "RbNa2BO3", "space_group": "Pmmn", "property": "point defect", "of": {"defect": "Mg on Na's site"}, "method": {"name": "r²SCAN supercell at one k-point, searched from several starting structures in PBEsol, corrected for its size, and set against HSE06's band edges", "program": "VASP 6.6.1, with our DFT code for the band edges and the permittivity, and pydefect 0.10.1 for the correction"}, "notes": ["Charges from +1 to −1 were calculated, in a supercell of 56 atoms whose images lie 10.0 Å apart. There, at one mean-value k-point, away from Γ, VASP relaxed eleven defect structures with PBEsol, and then, with r²SCAN, the best at each charge that the defect held. A relaxation stops, often at its first step in the second functional, once it is predicted to gain under 4 meV more in the first or 8 meV in the second, and that gain is counted. One that runs out of steps may have up to 50 meV left. The size correction (after Kumagai and Oba) uses a static permittivity of 6.0 to 7.1 by axis.", "The remaining notes are on the crystal's structure and ground state.", "The gap in r²SCAN is typically 20 to 30% too narrow, by our tests."], "caution": "Some of these results are doubtful; see the notes after them.", "structure": {"origin_choice": 2, "cell": {"a": 5.668, "b": 6.084, "c": 5.526}, "sites": [["Rb", "2a", 0.25, 0.25, 0.1104], ["Na", "4e", 0.25, 0.5187, 0.6343], ["B", "2b", 0.25, 0.75, 0.2133], ["O", "2b", 0.25, 0.75, 0.9639], ["O", "4f", 0.5398, 0.25, 0.655]], "relaxed_in": "r²SCAN", "starting_structure": "a measured one from the Crystallography Open Database"}, "values": {"host_band_gap_eV": 4.85, "stable_charges": [1, 0], "further_charges_may_be_stable": true, "transition_levels": [{"charges": "+1/0", "above_valence_band_eV": null, "below_conduction_band_eV": null}], "formation_energy_with_fermi_level_at_valence_band_top_eV": {"+1": -2.43, "0": null}, "formation_energy_with_fermi_level_in_mid_gap_eV": 0.0, "growth_for_these_energies": {"favours_the_defect": "most", "chemical_potentials_from_elements_at_0_K_eV": {"Mg": -1.1, "Na": -0.18}, "in_equilibrium_with": ["elemental Rb", "solid Na₃B₂₀ from the Materials Project", "solid MgO from the Materials Project", "solid RbMgBO₃ from the Materials Project"]}}, "ground_state": {"method": "r²SCAN", "program": "our DFT code", "energy_above_hull_meV_per_atom": 0, "magnetic_order": "none"}, "notes_on_the_results": {"notes": ["Aligned by the mean electrostatic potential, HSE06's valence-band top lies 0.83 eV below r²SCAN's, and its conduction-band bottom 0.16 eV above r²SCAN's, whose gap is 3.86 eV with the supercell's settings. Unless it is said below, a deep level stays put while those edges move, so its depth changes by that edge's shift.", "The level (+1/0) isn't settled: at a charge of 0, the search for a trapped electron found only one that has at most a quarter of its orbital on any one atom, and whose depth this method can't give. Such a carrier can still be a small polaron that one atom shares with its neighbours. By r²SCAN or r²SCAN+rVV10, with the self-interaction taken out, most that we examined had over two thirds of their orbital on seven atoms. It isn't known whether the defect can turn negative.", "At a charge of +1, it has 5 O at 2.00 to 2.22 Å and 1 B at 2.59 Å, where Na had 5 O at 2.30 to 2.44 Å and 1 B at 2.72 Å.", "These further numbers aren't settled. At a charge of 0 the search for a trapped electron found one that is bound by 0.54 eV, but only 22% of it lies on its leading atom. The distortion that traps the electron costs 1.96 eV, so that its light would peak at 2.34 eV.", "These numbers aren't settled, and are only for information. With the Fermi level at the valence-band top, the formation energy came out at 2.27 eV or less at a charge of 0. A bound isn't a run's energy, but that of the next charge with a weakly bound carrier added.", "With the Fermi level at the valence-band top, the formation energy is 7.97 eV at a charge of −1. By these runs that charge is never stable, and in a larger cell the defect may not keep it.", "O₂ is taken as no richer than at 1000 K and 1 bar, and all else is at 0 K. With the Fermi level less than 2.43 eV above the valence-band top its energy is below zero, so it would form until it had pushed the Fermi level back.", "Only the nearest neighbours are listed, so longer bonds may be left out. HSE06 often makes so wide a gap too narrow, by a few tenths of an eV or, in the widest, by over 2 eV, so levels may lie further from one edge or both than is given, and one just inside the true gap may be missed. The edges' error also passes into the formation energies of charged states, and of those with a shallow or localised carrier."], "on_the_method": {"known_error": "Twenty donors' levels were 0.15 eV from measured ones on average, but the seven deeper than 0.1 eV were 0.4 off and the worst 1.4; formation energies were 0.5 eV off for Schottky and Frenkel pairs, nearly all in halides, and a like calculation of neutral oxygen vacancies was 0.8 eV off."}}, "run_times": {"this_property": ["Our DFT code, r²SCAN single point (14 atoms, 54 k-points): 8 s on 4 vCPUs (AMD EPYC).", "Our DFT code, HSE06 single point (14 atoms, 36 k-points): 22 s on 16 vCPUs (AMD EPYC).", "Our DFT code, r²SCAN single point with band energies (14 atoms, 108 k-points, bands at 4 k-points): 9 s on 4 vCPUs (AMD EPYC).", "Our DFT code, r²SCAN DFPT Γ-point phonons, permittivity and Born charges with their ground state (14 atoms, 54 k-points, further k-points of its own for the field's response): 25 s on 16 vCPUs (AMD EPYC).", "pydefect, finite-size charge corrections, 13 runs: 2 to 3 s each on 4 vCPUs (AMD EPYC), summing to 30 s.", "Its runs, timed or not, include those on the perfect crystal, and any on an element, but not those behind its hull of competing phases."]}}